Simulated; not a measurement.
{"formula": "AgCuHgSiS4", "space_group": "I-4", "property": "surface energy and band edges", "of": {"face": "(1 1 2)", "terminations": ["half a plane of S, with 2 S at 0.27 Å beneath it as cut", "half a plane of S, with S at 0.14 Å and AgCuHgSi at 2.28 Å beneath it as cut"]}, "method": {"name": "r²SCAN on a slab, with HSE06 for the band edges that are marked so", "program": "dft", "known_error": "In our tests on ten faces, ionisation energies were on average 0.4 eV off in HSE06 and 0.8 in r²SCAN, and up to 1.1 and 1.7 too low (MgO), and seven faces' affinities 0.3 and 0.4 eV off on average, and up to 0.9 and 1.2; the surface energy is untested."}, "notes": ["The cut leaves half of one plane on each side, and a face that ends in a whole plane can have very different values.", "The cut breaks 4.8 Ag–S (2.53 Å), 4.8 Hg–S (2.60 Å), 2.9 Cu–S (2.29 Å) and 1.0 Si–S (2.15 Å) bonds per nm², for the two new faces together.", "The slab's two sides differ, so its energy and stress are their means, and any pair of numbers is in the order of the terminations.", "The slab is bare and stoichiometric. A learned potential (PET-OMat) chose its cut and starting positions, from which r²SCAN relaxed it, with its middle held. A reconstruction may have been missed.", "The values leave out spin–orbit coupling.", "The remaining notes are on the crystal's structure and ground state.", "r²SCAN puts Cu's and Ag's filled d levels too high, so such a compound's gap is typically 0.6 to 1.1 eV too narrow, and can close."], "caution": "Some of these results are doubtful; see the notes after them.", "values": {"mean_surface_energy_J_per_m2": 0.53, "ionisation_energy_eV": [5.58, 5.94], "electron_affinity_eV": [4.97, 5.32], "ionisation_energy_hse06_eV": [6.19, 6.57], "electron_affinity_hse06_eV": [4.72, 5.11], "mean_tensile_surface_stress_averaged_over_directions_N_per_m": 0.3, "outer_atoms_move_out_from_slab_middle_A": [{"S": 0.16}, {"S": -0.41}]}, "structure": {"cell": {"a": 5.574, "c": 10.657}, "sites": [["Ag", "2a", 0, 0, 0], ["Cu", "2b", 0, 0, 0.5], ["Hg", "2c", 0, 0.5, 0.25], ["Si", "2d", 0, 0.5, 0.75], ["S", "8g", 0.197, 0.2662, 0.6277]], "relaxed_in": "r²SCAN", "starting_structure": "a calculated one from the Open Quantum Materials Database", "slab": {"atoms": 96, "thickness_A": 19.0, "surface_cell": {"a": 7.88, "b": 13.26, "gamma": 90.0}}}, "ground_state": {"method": "r²SCAN", "program": "dft", "energy_above_hull_meV_per_atom": 7, "magnetic_order": "none"}, "notes_on_the_results": {"notes": ["Relaxing forms new S–S bonds of 2.08 Å.", "It moves Hg atoms by up to 2.0 Å, so the values are of a face that has rearranged, and may no longer end as it was cut.", "Another cut of this face gives 0.45 J/m², as the mean of its two sides."]}, "run_times": {"this_property": ["The learned potential PET-OMat, first guess at the structure, which DFT may not use (8 atoms): 9 s on 4 vCPUs (AMD EPYC).", "The learned potential PET-OMat, screening and relaxations of candidate slabs, 3 runs (at most 128 atoms): from 60 s (1 face) to 5.8 min (14 faces) on 16 vCPUs (Intel Xeon), summing to 8.2 min.", "r²SCAN single point, 24 runs: from 15 s (16 atoms, 105 k-points) to 12 min (96 atoms, 35 k-points, cell with vacuum) on 16 vCPUs (AMD EPYC), summing to 45 min.", "r²SCAN single point, 4 runs: from 21 s (24 atoms, 9 k-points, cell with vacuum) to 50 s (16 atoms, 132 k-points) on 4 vCPUs (AMD EPYC), summing to 1.9 min.", "r²SCAN relaxation in a fixed cell, 8 runs (cell with vacuum): from 14 s (24 atoms, 16 k-points, 5 steps) to 3.9 min (96 atoms, 6 k-points, 10 steps) on 16 vCPUs (AMD EPYC), summing to 12 min.", "r²SCAN single point with band energies, 4 runs (cell with vacuum): from 57 s (32 atoms, 36 k-points, bands at 38 k-points) to 4.5 min (96 atoms, 12 k-points, bands at 17 k-points) on 16 vCPUs (AMD EPYC), summing to 9.8 min.", "r²SCAN single point with band energies, 2 runs (8 atoms, bands at 1 k-point): 7 s (5×5×5 k-mesh) and 8 s (128 k-points) on 4 vCPUs (AMD EPYC).", "HSE06 single point with band energies (8 atoms, 5×5×5 k-mesh, bands at 2 k-points): 35 s on 16 vCPUs (AMD EPYC).", "HSE06 single point, 3 runs (cell with vacuum): from 3.8 min (24 atoms, 9 k-points) to 24 min (48 atoms, 6 k-points) on 16 vCPUs (AMD EPYC), summing to 38 min.", "HSE06 single point (64 atoms, 6 k-points, cell with vacuum): 52 min on 32 vCPUs (AMD EPYC).", "Together these used 58 vCPU-hours.", "These runs were for 5 cuts of its faces together."]}}